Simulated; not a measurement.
{"series": "The resistance of grain boundaries in Al (fcc): symmetric tilt about [1-10]", "what_changes": "the tilt angle, which is 0° on (001). A member keeps its usual name, which may be another description of the same boundary.", "about": "These values are gathered from the members' own records, and the series may have further members that aren't given here. A pair of members is compared in the methods that have both. The methods disagree on it if two put it in opposite orders, each by more than any stated margin, and it's otherwise too close to tell if one is within that margin. Signs are counted likewise. A percentage is null where the mean size is within the margin. Agreement between methods doesn't show that they're right.", "quantities": [{"quantity": "the specific resistance at 300 K, in fΩ m²", "methods_and_checks": ["Landauer transmission from plane-wave DFT, in r²SCAN, PBEsol and LAK (the meta-GGA of Lebeda, Aschebrock and Kümmel), across one flat, ordered boundary that r²SCAN relaxed from potentials' proposals. The resistance leaves out the perfect crystals' ballistic one. This method missed its lab check. As a share of what measured polycrystals show for each boundary crossed, which is itself uncertain by up to twofold, the median resistance of clean coincidence boundaries was about 90% in Al, 20% in Cu and 20% in Ni. Against less certain measurements it was about 50% in Au and 80% in Mo. Aluminium's coherent twin resisted 9 times as much as in its one measurement, in each of two programs. Earlier studies by this method missed too, as real boundaries in bulk metals resisted more than the calculated ones."], "members": [{"member": "Σ83 (119)[1-10] symmetric tilt boundary, at 17.9°", "r²SCAN": 0.301, "PBEsol": 0.266, "LAK": 0.31}, {"member": "Σ33 (118)[1-10] symmetric tilt boundary, at 20.1°", "r²SCAN": 0.33, "PBEsol": 0.291, "LAK": 0.34}, {"member": "Σ51 (117)[1-10] symmetric tilt boundary, at 22.8°", "r²SCAN": 0.313, "PBEsol": 0.273, "LAK": 0.322}, {"member": "Σ19 (116)[1-10] symmetric tilt boundary, at 26.5°", "note": "A lower candidate was set aside, since its grains had distorted to their middles or its relaxation hadn't ended.", "r²SCAN": 0.342, "PBEsol": 0.295, "LAK": 0.355}, {"member": "Σ27 (115)[1-10] symmetric tilt boundary, at 31.6°", "r²SCAN": 0.288, "PBEsol": 0.252, "LAK": 0.298}, {"member": "Σ9 (114)[1-10] symmetric tilt boundary, at 38.9°", "r²SCAN": 0.33, "PBEsol": 0.287, "LAK": 0.341}, {"member": "Σ57 (227)[1-10] symmetric tilt boundary, at 44.0°", "r²SCAN": 0.31, "PBEsol": 0.273, "LAK": 0.318}, {"member": "Σ11 (113)[1-10] symmetric tilt boundary, at 50.5°", "r²SCAN": 0.348, "PBEsol": 0.291, "LAK": 0.362}, {"member": "Σ33 (225)[1-10] symmetric tilt boundary, at 59.0°", "note": "Few or none of the search's random starts led straight to this form, so a lower one may well exist. The bicrystal in which it was searched was distorted even in its grains' middles, so thicker grains may have another form. An atom moved by 0.3 Å in the last relaxation, so this form differs from the bicrystal's.", "r²SCAN": 0.396, "PBEsol": 0.35, "LAK": 0.406}, {"member": "Σ67 (337)[1-10] symmetric tilt boundary, at 62.4°", "note": "Few or none of the search's random starts led straight to this form, so a lower one may well exist.", "r²SCAN": 0.329, "PBEsol": 0.293, "LAK": 0.338}, {"member": "Σ3 (112)[1-10] symmetric tilt boundary, at 70.5°", "r²SCAN": 0.341, "PBEsol": 0.297, "LAK": 0.353}, {"member": "Σ43 (335)[1-10] symmetric tilt boundary, at 80.6°", "r²SCAN": 0.345, "PBEsol": 0.295, "LAK": 0.36}, {"member": "Σ17 (223)[1-10] symmetric tilt boundary, at 86.6°", "r²SCAN": 0.355, "PBEsol": 0.299, "LAK": 0.371}, {"member": "Σ99 (557)[1-10] symmetric tilt boundary, at 90.6°", "r²SCAN": 0.346, "PBEsol": 0.287, "LAK": 0.365}, {"member": "Σ17 (334)[1-10] symmetric tilt boundary, at 93.4°", "r²SCAN": 0.329, "PBEsol": 0.279, "LAK": 0.343}, {"member": "Σ57 (445)[1-10] symmetric tilt boundary, at 97.0°", "r²SCAN": 0.292, "PBEsol": 0.263, "LAK": 0.297}, {"member": "Σ3 (111)[1-10] symmetric tilt boundary, at 109.5°", "r²SCAN": 0.136, "PBEsol": 0.132, "LAK": 0.134}, {"member": "Σ33 (554)[1-10] symmetric tilt boundary, at 121.0°", "r²SCAN": 0.297, "PBEsol": 0.261, "LAK": 0.306}, {"member": "Σ41 (443)[1-10] symmetric tilt boundary, at 124.1°", "r²SCAN": 0.331, "PBEsol": 0.28, "LAK": 0.344}, {"member": "Σ11 (332)[1-10] symmetric tilt boundary, at 129.5°", "r²SCAN": 0.366, "PBEsol": 0.31, "LAK": 0.38}, {"member": "Σ59 (553)[1-10] symmetric tilt boundary, at 134.0°", "r²SCAN": 0.37, "PBEsol": 0.322, "LAK": 0.382}, {"member": "Σ9 (221)[1-10] symmetric tilt boundary, at 141.1°", "r²SCAN": 0.388, "PBEsol": 0.347, "LAK": 0.395}, {"member": "Σ27 (552)[1-10] symmetric tilt boundary, at 148.4°", "r²SCAN": 0.442, "PBEsol": 0.383, "LAK": 0.455}, {"member": "Σ19 (331)[1-10] symmetric tilt boundary, at 153.5°", "r²SCAN": 0.375, "PBEsol": 0.339, "LAK": 0.384}, {"member": "Σ33 (441)[1-10] symmetric tilt boundary, at 159.9°", "r²SCAN": 0.337, "PBEsol": 0.303, "LAK": 0.343}, {"member": "Σ73 (661)[1-10] symmetric tilt boundary, at 166.6°", "r²SCAN": 0.283, "PBEsol": 0.251, "LAK": 0.289}, {"member": "Σ99 (771)[1-10] symmetric tilt boundary, at 168.5°", "r²SCAN": 0.258, "PBEsol": 0.232, "LAK": 0.262}], "agreement": {"margin": 0.005, "all methods": {"on_each_member's_sign": {"agree": 27, "disagree": 0}, "on_each_pair's_order": {"agree": 296, "disagree": 10, "too_close_to_tell": 45}}, "PBEsol against r²SCAN": {"on_each_member's_sign": {"agree": 27, "disagree": 0}, "on_each_pair's_order": {"agree": 302, "disagree": 5, "too_close_to_tell": 44}, "mean_difference": -0.0417, "mean_absolute_difference_as_percent_of_the_mean_size": 12.7, "mean_absolute_difference_in_changes_between_members_as_percent_of_their_mean_size": 23.5}, "LAK against r²SCAN": {"on_each_member's_sign": {"agree": 27, "disagree": 0}, "on_each_pair's_order": {"agree": 318, "disagree": 0, "too_close_to_tell": 33}, "mean_difference": 0.0102, "mean_absolute_difference_as_percent_of_the_mean_size": 3.1, "mean_absolute_difference_in_changes_between_members_as_percent_of_their_mean_size": 8.5}}}]}